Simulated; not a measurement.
{"formula": "K3FeNp2O9", "space_group": "P-3m1", "property": "relaxed structure and formation energy", "method": {"name": "r²SCAN", "program": "dft", "known_error": "On compounds of Pa to Cm in our tests, with or without rVV10, it missed over 50 measured formation enthalpies by 0.07 to 0.08 eV per atom and 147 volumes by 2.2% on average."}, "notes": ["A learned potential took the relaxation's first steps, and DFT finished it. No distortion of lower symmetry was looked for, except any that an order of spins or orbitals brings, so the crystal may be unstable against one.", "The values with spin–orbit coupling rest on a further run, with no atom moved and the spins started along c. All the others leave it out. With Pa to Cm we haven't tested the coupling's effect on the formation energy against measurement, and it can differ much between functionals and between programs.", "The hull is built from a list of measured and predicted phases of these elements, in the same method. Most of those were relaxed by a learned potential and then loosely by DFT, which in a few left the potential's cell as it was.", "In our tests the cohesive energies of 22 transition metals missed by 0.4 eV per atom on average, and a compound carries its elements' errors in proportion.", "In our tests the cohesive energies of Th to Cm missed by up to 1 eV per atom.", "A label such as K1 counts that element's sites, in the structure's order.", "Our list of phases has no other structure of this formula, so none was compared.", "A partly filled 5f shell has several states in r²SCAN, and a calculation can end in one that is up to 0.1 eV per atom above the lowest, with another gap and another ranking of the magnetic orders.", "The moments on neptunium are the spins alone, without the orbital moment, which opposes the spin and is usually as large or larger. The real moments on neptunium, and their order, may be quite different, or they may vanish.", "Neptunium has no stable isotope, so this crystal is radioactive.", "Its gap is called direct or indirect in the zone of the magnetic cell, which is twice as large as the crystal's primitive cell and folds its bands. r²SCAN puts the filled 5f levels of neptunium too high and the empty ones too low, so the real gap may be much wider than r²SCAN's, as it was by 1.5 to 2 eV in our tests of three dioxides.", "With spin–orbit coupling a gap in r²SCAN is usually too narrow, so it needn't be nearer the real one than the gap without.", "r²SCAN can choose the wrong magnetic order, or give one to a crystal that really has none."], "structure": {"cell": {"a": 5.808, "c": 7.143}, "sites": [["K", "1a", 0, 0, 0], ["K", "2d", "1/3", "2/3", 0.3388], ["Fe", "1b", 0, 0, 0.5], ["Np", "2d", "1/3", "2/3", 0.8194], ["O", "3e", 0.5, 0, 0], ["O", "6i", 0.1655, 0.8345, 0.6633]], "relaxed_in": "r²SCAN", "before_relaxation": {"source": "a calculated one from the Alexandria database", "space_group": "P-3m1", "cell": {"a": 5.878, "c": 7.223}, "sites": [["K", "1a", 0, 0, 0], ["K", "2d", "1/3", "2/3", 0.3387], ["Fe", "1b", 0, 0, 0.5], ["Np", "2d", "1/3", "2/3", 0.8208], ["O", "3e", 0.5, 0, 0], ["O", "6i", 0.1667, 0.8333, 0.6651]]}}, "values": {"formation_energy_eV_per_atom": -2.582, "energy_above_hull_meV_per_atom": 31, "cohesive_energy_eV_per_atom": 5.35, "band_gap_eV": 1.76, "gap_is_direct": true, "least_direct_gap_eV": 1.76, "density_g_per_cm3": 6.3, "volume_Å3_per_atom": 13.91, "magnetic_order": "antiferromagnetic", "kind_of_order_is_decided_in_this_method": true, "net_moment_μB_per_formula_unit": 0.0, "formation_energy_with_spin_orbit_eV_per_atom": -2.617, "band_gap_with_spin_orbit_eV": 1.52, "dimensions_of_bonding": 3, "is_polar": false, "nearest_neighbours_Å": {"Np–O": 2.02, "Fe–O": 2.03, "K–O": 2.87}, "neighbours": {"K1": "12 O (6 at 2.90 and 6 at 2.93 Å) [KO₁₂ cuboctahedron]", "K2": "12 O (3 at 2.87, 6 at 2.90 and 3 at 2.94 Å) [KO₁₂ cuboctahedron]", "Fe": "6 O at 2.03 Å [FeO₆ octahedron]", "Np": "6 O (3 at 2.02 and 3 at 2.12 Å) [NpO₆ octahedron]", "O1": "2 Np at 2.12 Å (180° apart) and 4 K (2 at 2.90 and 2 at 2.94 Å)", "O2": "1 Np at 2.02 Å, 1 Fe at 2.03 Å and 4 K (1 at 2.87, 2 at 2.90 and 1 at 2.93 Å)"}, "shortest_distances_of_other_pairs_Å": {"K–Np": 3.43, "K–Fe": 3.55}, "lowest_mixture_of_other_formulas": [{"formula": "K2NpO4", "space_group": "I4/mmm", "share_of_atoms": 0.467, "formation_energy_eV_per_atom": -2.722, "structure_is_from": "the Materials Project"}, {"formula": "K2Np2O7", "space_group": "Imma", "share_of_atoms": 0.367, "formation_energy_eV_per_atom": -2.895, "structure_is_from": "Alexandria"}, {"formula": "Fe2O3", "space_group": "R-3c", "share_of_atoms": 0.167, "formation_energy_eV_per_atom": -1.688, "structure_is_from": "the Materials Project"}], "energy_above_that_mixture_meV_per_atom": 31}, "notes_on_the_results": {"notes": ["Through its 6 O, Fe shares corners with 6 Np. Through its 6 O, Np shares corners with 3 Fe and 3 Np (Np–O–Np 180°). That count leaves out K.", "The formation energy is relative to bcc K, ferromagnetic bcc Fe, α-Np and O₂ molecules."]}, "run_times": {"relaxation_and_ground_state": ["The learned potential PET-OMat, first guess at the structure, which DFT may not use (15 atoms): 7 s on 4 vCPUs (AMD EPYC).", "r²SCAN single point, 9 runs: from 7 s (15 atoms, 36 k-points, light settings) to 34 s (30 atoms, 18 k-points, spin-polarised, light settings) on 4 vCPUs (Intel Xeon), summing to 3.6 min.", "r²SCAN single point, 5 runs (spin-polarised): from 11 s (30 atoms, 24 k-points, light settings) to 38 s (30 atoms, 144 k-points) on 16 vCPUs (Intel Xeon), summing to 2.0 min.", "r²SCAN relaxation (15 atoms, 4×4×4 k-mesh, spin-polarised, 6 steps): 49 s on 16 vCPUs (Intel Xeon).", "r²SCAN single point with band energies, 3 runs (30 atoms, spin-polarised): from 19 s (36 k-points, bands at 6 k-points) to 40 s (144 k-points, bands at 33 k-points) on 16 vCPUs (Intel Xeon), summing to 85 s.", "r²SCAN+SOC single point with band energies, 2 runs (30 atoms, 36 k-points): 2.5 min (bands at 6 k-points) and 9.9 min (with a search for the band edges over many further k-points) on 16 vCPUs (Intel Xeon).", "Together these used 4.7 vCPU-hours."]}}